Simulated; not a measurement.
{"formula": "Be", "space_group": "P6_3/mmc", "property": "the optical frequencies, with the atoms that move in each", "method": {"name": "lattice dynamics at Γ, starting from the crystal as relaxed in PBE+D3", "program": "our DFT code", "run_in": "PBE+D3", "as_run": ["Our DFT code calculated the vibrations at Γ by perturbation theory in PBE+D3, for the relaxed crystal."], "in_general": "The harmonic frequencies at the zone centre of the primitive cell are calculated in the ground state's own method and magnetic order, for a metal or an insulator. They leave out the longitudinal shift, anharmonicity and the rest of the zone, so they can't show that a crystal is stable. Against 15 or more crystals' measurements, r²SCAN's and HSE06's highest frequency was typically 2 or 3% off, more if soft. Our DFT code gives the force constants, or VASP the forces on displaced atoms, from which our own scripts take them. The scripts impose the crystal's symmetry and the acoustic sum rule, and find the modes."}, "notes": ["Our DFT code calculated the vibrations at Γ by perturbation theory in PBE+D3, for the relaxed crystal."], "values": {"lowest_optical_vibration_at_Γ_in_cm⁻¹": 494, "highest_vibration_at_Γ_without_the_longitudinal_shift_in_cm⁻¹": 753}, "structure": {"cell": {"a": 2.216, "c": 3.495}, "sites": [["Be", "2c", "1/3", "2/3", 0.25]], "relaxed_in": "PBE+D3", "starting_structure": "a measured one from the Crystallography Open Database"}, "notes_on_the_results": {"notes": ["Optical vibrations at Γ in cm⁻¹: 494 (×2), 753.", "The root mean square of all the frequencies at Γ, with the three acoustic ones as zero, is 419 cm⁻¹."]}, "run_times": {"this_calculation": ["Our DFT code, PBE+D3 DFPT Γ-point phonons with their ground state (2 atoms, 15,979 k-points): 6 s on 16 vCPUs (AMD EPYC)."]}}